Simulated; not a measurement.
{"formula": "CaHgSn", "space_group": "P6_3mc", "property": "Seebeck coefficient against doping and temperature", "of": {"carriers": "holes"}, "method": {"name": "Boltzmann equation at a constant relaxation time, on HSE06's bands with spin–orbit coupling, as our own script fitted them to its levels and r²SCAN's", "program": "The DFT code and BoltzTraP2 26.3.1", "known_error": "In our tests on five undoped semimetals at 300 K, it had the wrong sign in two, and missed the measured coefficients by 8 to 79 μV/K, while it gave another, Fe₂VAl, a false gap of about 1 eV. In later tests with the DFT code on ScAs and WSi₂, whose bands overlap by over 1 eV, it had the right signs, and missed their small coefficients by up to 7 μV/K. Our only test on a doped crystal whose bands overlap by over 0.1 eV in r²SCAN was Cu₃SbSe₄, which is really a semiconductor, and there it missed measured coefficients by up to 370 μV/K."}, "notes": ["BoltzTraP2 interpolated the bands from 595 k-points that symmetry leaves distinct, and misses further points near the edges by about 3 meV.", "Each mass is that of one parabolic band with as many holes and the same conductivity or Seebeck coefficient. Those are of the holes alone, and count the undoped crystal's own among them.", "The values without an axis are for grains of all orientations side by side.", "While one sign of carrier conducts, the coefficient depends on how the relaxation time changes with energy, and not on its length. The second set of values has scattering in proportion to the density of states, which in doped crystals missed measurements by more, nearly always falling short, and sometimes had the wrong sign. Among undoped semimetals it had the measured sign in CoSi, NbP, NbAs, TaAs and ScAs, but on r²SCAN's bands not in Fe₂VAl.", "Doping only moves the Fermi level in the static crystal's bands, which is crude at 10²¹ per cm³. Phonon drag and polarons are left out, and whether the crystal can be so doped or so heated isn't calculated."], "caution": "Some of these results are doubtful; see the notes after them.", "values": {"net_doping_per_cm3": [1e+18, 1e+19, 1e+20, 1e+21], "seebeck_coefficient_microvolt_per_K": {"300 K": [-31, -30, -21, 13], "600 K": [-50, -49, -37, 26], "900 K": [-61, -59, -47, 37]}, "seebeck_coefficient_with_scattering_by_density_of_states_microvolt_per_K": {"300 K": [22, 22, 25, -1], "600 K": [35, 35, 40, -1], "900 K": [36, 36, 39, 2]}, "seebeck_coefficient_by_axis_microvolt_per_K": {"a": {"300 K": [-36, -35, -28, 12], "600 K": [-60, -59, -49, 24], "900 K": [-73, -72, -62, 33]}, "c": {"300 K": [-2, -1, 11, 15], "600 K": [-4, -3, 12, 30], "900 K": [-5, -4, 12, 45]}}, "conductivity_over_relaxation_time_1e18_per_ohm_m_s": {"300 K": [47, 47, 43, 77], "600 K": [52, 51, 48, 76], "900 K": [58, 57, 54, 75]}, "conductivity_over_relaxation_time_by_axis_1e18_per_ohm_m_s": {"a": {"300 K": [59, 59, 53, 77], "600 K": [64, 63, 58, 76], "900 K": [70, 70, 65, 76]}, "c": {"300 K": [22, 22, 23, 76], "600 K": [27, 27, 27, 76], "900 K": [32, 32, 33, 75]}}, "undoped_seebeck_coefficient_microvolt_per_K": {"300 K": -31, "600 K": -50, "900 K": -61}, "undoped_seebeck_coefficient_with_scattering_by_density_of_states_microvolt_per_K": {"300 K": 22, "600 K": 35, "900 K": 36}, "undoped_seebeck_coefficient_by_axis_microvolt_per_K": {"a": {"300 K": -36, "600 K": -60, "900 K": -73}, "c": {"300 K": -2, "600 K": -5, "900 K": -6}}, "undoped_conductivity_over_relaxation_time_1e18_per_ohm_m_s": {"300 K": 47, "600 K": 52, "900 K": 58}, "undoped_conductivity_over_relaxation_time_by_axis_1e18_per_ohm_m_s": {"a": {"300 K": 60, "600 K": 64, "900 K": 70}, "c": {"300 K": 22, "600 K": 27, "900 K": 32}}, "undoped_carriers_of_each_sign_per_cm3": {"300 K": 1.7e+20, "600 K": 2e+20, "900 K": 2.5e+20}, "fermi_level_below_the_valence_band_top_eV": {"300 K": [0.25, 0.25, 0.28, 0.7], "600 K": [0.27, 0.27, 0.3, 0.7], "900 K": [0.29, 0.29, 0.32, 0.69]}, "conductivity_mass_in_electron_masses": {"300 K": [0.16, 0.16, 0.18, 0.37], "600 K": [0.19, 0.19, 0.2, 0.37], "900 K": [0.22, 0.22, 0.23, 0.38]}, "seebeck_mass_in_electron_masses": {"300 K": [0.22, 0.22, 0.22, 0.43], "600 K": [0.26, 0.26, 0.26, 0.43], "900 K": [0.29, 0.29, 0.29, 0.43]}, "highest_power_factor_over_relaxation_time_1e10_W_per_m_K2_s": {"300 K": 1.5, "600 K": 5.2, "900 K": 10}, "doping_at_that_power_factor_per_cm3": {"300 K": 7e+20, "600 K": 9e+20, "900 K": 1e+21}, "seebeck_coefficient_at_that_power_factor_microvolt_per_K": {"300 K": 16, "600 K": 27, "900 K": 37}, "overlap_of_these_bands_eV": 0.36}, "structure": {"cell": {"a": 4.834, "c": 7.809}, "sites": [["Ca", "2a", 0, 0, 0], ["Hg", "2b", "1/3", "2/3", 0.1854], ["Sn", "2b", "1/3", "2/3", 0.7873]], "relaxed_in": "r²SCAN", "starting_structure": "a calculated one from the Materials Project"}, "ground_state": {"method": "r²SCAN", "program": "dft", "energy_above_hull_meV_per_atom": 0, "magnetic_order": "none"}, "notes_on_the_results": {"notes": ["The bands are r²SCAN's, corrected by a fit to HSE06's own levels at 62 k-points. Near the edges the fit misses a point that is left out of it by about 18 meV, on average.", "The bands have an overlap of 0.36 eV, against an overlap of 0.28 eV in r²SCAN with spin–orbit coupling. A narrow gap or an overlap can change much with the method, and these results with it.", "Within 0.3 eV of their top, the valence bands have maxima at a point near k = (0.05, 0.05, 0) (4 valleys, in one spin–orbit branch), at a point near k = (0.08, 0, 0) (6 valleys, in one spin–orbit branch) and at a point near k = (0.08, 0, 0) (6 valleys, in one spin–orbit branch, 0.04 eV lower). Here k is in the reciprocal axes of the conventional cell. Near the valence band's top the fit misses one of HSE06's own levels by 28 meV, so a valley there may be only the fit's, and the holes' masses and coefficients may be well off. Valleys with a barrier of under 15 meV between them count as one. Where the coupling parts the spins, a valley that is named for a point may lie beside it.", "If the real crystal has a gap, even HSE06 may leave it too narrow or closed, since the structure was relaxed without one, which can move the bonds that set it.", "The undoped crystal's own electrons and holes change the coefficient by 10 μV/K or more up to 10²⁰ per cm³ at 300 K, up to 10²⁰ at 600 K and up to 10²⁰ at 900 K, and the second set's often at heavier doping and lower temperature too. Those values, of which some even have their sign reversed, hang on the overlap, and on giving electrons and holes the same relaxation time.", "The undoped values hang on the overlap, and the coefficient above all on the assumption that electrons and holes have the same relaxation time. At 300, 600 and 900 K the two sets disagree even in its sign, so the bands alone don't settle it.", "The highest power factor is sought among the dopings of 10¹⁷ to 10²¹ per cm³ that give the coefficient the carriers' own sign, and leave the Fermi level within 0.5 eV of the overlap. At 900 K it is still rising at one of those limits. At 300, 600 and 900 K its coefficient is under 100 μV/K in size, so the carriers' own conduction of heat would leave a poor thermoelectric."]}, "run_times": {"this_property": ["r²SCAN+SOC single point with band energies, 9 runs (6 atoms, 486 k-points): from 22 s (bands at 13 k-points) to 65 s (bands at 121 k-points) on 16 vCPUs (Intel Xeon), summing to 6.2 min.", "Gaussian-process model of a hybrid's correction to the bands, 5 runs: 2 to 3 s each on 4 vCPUs (AMD EPYC), summing to 14 s.", "HSE06+SOC single point with band energies, 4 runs (6 atoms, 48 k-points, light settings): from 2.6 min to 5.3 min (both of those: bands at 12 k-points) on 16 vCPUs (Intel Xeon), summing to 17 min.", "BoltzTraP2, band interpolation and Boltzmann transport (6 atoms, 18 bands, 595 irreducible k-points): 31 s on 4 vCPUs (AMD EPYC).", "BoltzTraP2, band interpolation and search for valleys (6 atoms, 18 bands, 595 irreducible k-points): 23 s on 4 vCPUs (AMD EPYC).", "Together these used 6.2 vCPU-hours."]}}